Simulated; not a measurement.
{"formula": "LiEu2(CN2)Br3", "space_group": "Fd-3m", "property": "infrared spectrum", "method": {"name": "r²SCAN, from the harmonic vibrations at Γ and the Born charges, with those charges from Berry phases, and with the electronic permittivity in HSE06", "program": "dft", "known_error": "In our tests of r²SCAN on 200 measured infrared and Raman lines of 41 crystals, half of the frequencies were within 1.6% and nine in ten within 7%, soft ones worst, but no intensity was compared with a measurement; none of those tests was on a magnet."}, "notes": ["In our tests HSE06's electronic permittivity was 5% below the measured one in MnO, but 20 and 51% above it in two compounds of Eu.", "Only a few kinds of bond are examined in naming a mode's motion, so it may also stretch others.", "The lines are at their harmonic, transverse frequencies. Stability away from Γ wasn't calculated. Intensities are areas, averaged over directions and for a mole of the formula as it's written. A relative one has the largest as 100, and is null where symmetry forbids the line. Only the main shares of the kinetic energy are given.", "The remaining notes are on the crystal's structure and ground state.", "r²SCAN can make the volume of a compound of divalent Eu 5% too small.", "r²SCAN puts europium's filled 4f states too high, so the real gap may be much wider than r²SCAN's.", "r²SCAN can choose the wrong magnetic order, or give one to a crystal that really has none."], "caution": "Some of these results are doubtful; see the notes after them.", "values": {"infrared_active_lines": 10, "strongest_line_cm-1": 2063, "its_intensity_km_per_mol": 4006, "total_intensity_km_per_mol": 5812, "highest_polar_longitudinal_frequency_cm-1": 2086, "lines": [{"frequency_cm-1": 38, "symmetry": "T1g", "relative_intensity": null, "raman_active": false, "kinetic_energy": "Eu 58%, Br 39%"}, {"frequency_cm-1": 43, "symmetry": "T2u", "relative_intensity": null, "raman_active": false, "kinetic_energy": "Eu 87%"}, {"frequency_cm-1": 49, "symmetry": "Eu", "relative_intensity": null, "raman_active": false, "kinetic_energy": "Br 77%, Eu 21%"}, {"frequency_cm-1": 56, "symmetry": "T1u", "relative_intensity": 4, "raman_active": false, "kinetic_energy": "Br 63%, Eu 33%"}, {"frequency_cm-1": 58, "symmetry": "Eg", "relative_intensity": null, "raman_active": true, "kinetic_energy": "Br 92%"}, {"frequency_cm-1": 63, "symmetry": "T2g", "relative_intensity": null, "raman_active": true, "kinetic_energy": "Eu 87%"}, {"frequency_cm-1": 65, "symmetry": "T1g", "relative_intensity": null, "raman_active": false, "kinetic_energy": "Br 76%, Eu 23%"}, {"frequency_cm-1": 66, "symmetry": "T2g", "relative_intensity": null, "raman_active": true, "kinetic_energy": "Br 95%"}, {"frequency_cm-1": 80, "symmetry": "T1u", "relative_intensity": 0, "raman_active": false, "kinetic_energy": "Br 94%"}, {"frequency_cm-1": 80, "symmetry": "Eg", "relative_intensity": null, "raman_active": true, "kinetic_energy": "Eu 91%"}, {"frequency_cm-1": 85, "symmetry": "A2u", "relative_intensity": null, "raman_active": false, "kinetic_energy": "Br 96%"}, {"frequency_cm-1": 86, "symmetry": "T1u", "relative_intensity": 0, "raman_active": false, "kinetic_energy": "Eu 79%, Br 16%"}, {"frequency_cm-1": 87, "symmetry": "Eu", "relative_intensity": null, "raman_active": false, "kinetic_energy": "Eu 73%, Br 22%"}, {"frequency_cm-1": 92, "symmetry": "T2u", "relative_intensity": null, "raman_active": false, "kinetic_energy": "Br 92%"}, {"frequency_cm-1": 94, "symmetry": "A1g", "relative_intensity": null, "raman_active": true, "kinetic_energy": "Br 99%"}, {"frequency_cm-1": 102, "symmetry": "T2g", "relative_intensity": null, "raman_active": true, "kinetic_energy": "Br 67%, Eu 33%"}, {"frequency_cm-1": 102, "symmetry": "T1g", "relative_intensity": null, "raman_active": false, "kinetic_energy": "Br 85%, Eu 15%"}, {"frequency_cm-1": 111, "symmetry": "T1u", "relative_intensity": 2, "raman_active": false, "kinetic_energy": "Br 82%, Eu 17%"}, {"frequency_cm-1": 114, "symmetry": "T2u", "relative_intensity": null, "raman_active": false, "kinetic_energy": "Br 99%"}, {"frequency_cm-1": 115, "symmetry": "A2u", "relative_intensity": null, "raman_active": false, "kinetic_energy": "Eu 94%"}, {"frequency_cm-1": 122, "symmetry": "T2g", "relative_intensity": null, "raman_active": true, "kinetic_energy": "Br 90%"}, {"frequency_cm-1": 124, "symmetry": "T2g", "relative_intensity": null, "raman_active": true, "kinetic_energy": "Eu 62%, Br 38%"}, {"frequency_cm-1": 139, "symmetry": "A1g", "relative_intensity": null, "raman_active": true, "kinetic_energy": "Eu 99%"}, {"frequency_cm-1": 158, "symmetry": "T1u", "relative_intensity": 12, "raman_active": false, "kinetic_energy": "Li 97%"}, {"frequency_cm-1": 176, "symmetry": "T2u", "relative_intensity": null, "raman_active": false, "kinetic_energy": "Li 98%"}, {"frequency_cm-1": 205, "symmetry": "A2u", "relative_intensity": null, "raman_active": false, "kinetic_energy": "Li 93%"}, {"frequency_cm-1": 220, "symmetry": "T1u", "relative_intensity": 20, "raman_active": false, "kinetic_energy": "Li 41%, N 37%, C 16%"}, {"frequency_cm-1": 230, "symmetry": "T1u", "relative_intensity": 0, "raman_active": false, "kinetic_energy": "Li 47%, N 35%"}, {"frequency_cm-1": 238, "symmetry": "T2u", "relative_intensity": null, "raman_active": false, "kinetic_energy": "N 61%, C 32%", "motion": "shifts CN₂ groups"}, {"frequency_cm-1": 253, "symmetry": "Eu", "relative_intensity": null, "raman_active": false, "kinetic_energy": "Li 82%"}, {"frequency_cm-1": 258, "symmetry": "Eu", "relative_intensity": null, "raman_active": false, "kinetic_energy": "N 54%, C 30%", "motion": "shifts CN₂ groups"}, {"frequency_cm-1": 270, "symmetry": "T1g", "relative_intensity": null, "raman_active": false, "kinetic_energy": "N 97%", "motion": "turns CN₂ groups"}, {"frequency_cm-1": 285, "symmetry": "T1u", "relative_intensity": 3, "raman_active": false, "kinetic_energy": "N 52%, C 31%", "motion": "shifts CN₂ groups"}, {"frequency_cm-1": 288, "symmetry": "A2u", "relative_intensity": null, "raman_active": false, "kinetic_energy": "N 69%, C 29%", "motion": "shifts CN₂ groups"}, {"frequency_cm-1": 292, "symmetry": "Eg", "relative_intensity": null, "raman_active": true, "kinetic_energy": "N 98%", "motion": "turns CN₂ groups"}, {"frequency_cm-1": 314, "symmetry": "T2g", "relative_intensity": null, "raman_active": true, "kinetic_energy": "N 96%", "motion": "turns CN₂ groups"}, {"frequency_cm-1": 645, "symmetry": "T2u", "relative_intensity": null, "raman_active": false, "kinetic_energy": "C 66%, N 34%", "motion": "bends CN₂ groups"}, {"frequency_cm-1": 647, "symmetry": "Eu", "relative_intensity": null, "raman_active": false, "kinetic_energy": "C 65%, N 35%", "motion": "bends CN₂ groups"}, {"frequency_cm-1": 650, "symmetry": "T1u", "relative_intensity": 4, "raman_active": false, "kinetic_energy": "C 63%, N 36%", "motion": "bends CN₂ groups"}, {"frequency_cm-1": 1302, "symmetry": "T2g", "relative_intensity": null, "raman_active": true, "kinetic_energy": "N 100%", "motion": "stretches C–N symmetrically"}, {"frequency_cm-1": 1309, "symmetry": "A1g", "relative_intensity": null, "raman_active": true, "kinetic_energy": "N 100%", "motion": "stretches C–N symmetrically"}, {"frequency_cm-1": 2063, "symmetry": "T1u", "relative_intensity": 100, "raman_active": false, "kinetic_energy": "C 71%, N 29%", "motion": "stretches C–N antisymmetrically"}, {"frequency_cm-1": 2125, "symmetry": "A2u", "relative_intensity": null, "raman_active": false, "kinetic_energy": "C 70%, N 30%", "motion": "stretches C–N antisymmetrically"}]}, "structure": {"origin_choice": 2, "cell": {"a": 14.504}, "sites": [["Li", "16c", 0, 0, 0], ["Eu", "32e", 0.2781, 0.2781, 0.2781], ["C", "16d", 0.5, 0.5, 0.5], ["N", "32e", 0.4512, 0.4512, 0.4512], ["Br", "48f", 0.3224, 0.125, 0.125]], "relaxed_in": "r²SCAN", "starting_structure": "a calculated one from the Materials Project"}, "ground_state": {"method": "r²SCAN", "program": "dft", "energy_above_hull_meV_per_atom": 0, "magnetic_order": "ferromagnetic"}, "notes_on_the_results": {"notes": ["Those differ slightly, which adds to the error of any difference between the runs, and can by itself fail a check.", "By symmetry, the optical modes are 3A1g + 3Eg + 7T2g, seen in Raman spectra alone; 10T1u, seen in infrared spectra alone; and 5A2u + 5Eu + 4T1g + 6T2u, seen in neither.", "The Born charges, as means over directions and each element's atoms, are 1.26 for Li, 2.60 for Eu, 1.67 for C, −2.16 for N and −1.27 for Br. A line's dipole needn't follow from the mean Born charges, since their principal values run from −0.13 to 5.26 for C and from −3.72 to −1.38 for N. A flat surface's strongest phonon polariton, at which the permittivity is −1, lies at 2081 cm⁻¹."]}, "run_times": {"this_property": ["r²SCAN finite-difference Γ-point phonons with their ground state (36 atoms, 3×3×3 k-mesh, spin-polarised): 6.8 min on 16 vCPUs (AMD EPYC).", "r²SCAN single point with Berry-phase polarisation, 10 runs (36 atoms, 4×4×4 k-mesh, spin-polarised): 24 s to 3.0 min each on 16 vCPUs, summing to 15 min.", "HSE06 single point (36 atoms, 16 k-points, spin-polarised): 96 s on 16 vCPUs (AMD EPYC).", "HSE06 DFPT permittivity and Born charges with their ground state (36 atoms, 16 k-points, further k-points of its own for the field's response, spin-polarised): 10 min on 32 vCPUs (AMD EPYC).", "r²SCAN finite-difference Γ-point phonons with their ground state (36 atoms, 5×5×5 k-mesh, spin-polarised): 39 min on 16 vCPUs (AMD EPYC).", "Together these used 22 vCPU-hours."]}}